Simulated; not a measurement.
{"formula": "La2Sn3Bi3", "space_group": "Pmmm", "property": "electric field gradients and quadrupole couplings", "method": {"name": "r²SCAN+rVV10", "program": "dft", "known_error": "In our tests on 74 crystals, 83 quadrupole couplings of various elements lay typically 10% from the measured ones, and within 25% four times in five, though small ones can be far off."}, "notes": ["The gradients are for atoms at rest. Vzz is the tensor's principal value of largest size. A coupling is the size of eQVzz/h, for the isotope's tabulated quadrupole moment Q (Stone, IAEA, INDC(NDS)-0833, 2021, and for Bi arXiv:2503.19488). A site's number counts its element's sites in the structure's order. The gradients are calculated with harder PAW data than usual, which can change the gradients at elements other than Bi by about a tenth.", "Spin–orbit coupling is left out, which can move the gradients at and beside Sn and Bi. In our tests it moved some heavy elements' by next to nothing, and Bi's in Bi₂Se₃ by over half."], "caution": "Some of these results are doubtful; see the notes after them.", "structure": {"cell": {"a": 4.667, "b": 4.935, "c": 10.128}, "sites": [["La", "2q", 0, 0, 0.2427], ["Sn", "1b", 0.5, 0, 0], ["Sn", "1e", 0, 0.5, 0], ["Sn", "1g", 0, 0.5, 0.5], ["Bi", "1d", 0.5, 0, 0.5], ["Bi", "2t", 0.5, 0.5, 0.2418]], "relaxed_in": "r²SCAN+rVV10", "starting_structure": "a calculated one, made by putting other elements into a structure from the Materials Project or the Crystallography Open Database and relaxing it with the learned potential PET-OMat"}, "values": {"sites": {"La": {"Vzz_1e21_V_per_m2": -2.55, "asymmetry": 0.47, "isotope": "139La", "quadrupole_coupling_size_MHz": 12.7, "highest_NQR_line_MHz": 2.66}, "Sn1": {"Vzz_1e21_V_per_m2": 23.3, "asymmetry": 0.06}, "Sn2": {"Vzz_1e21_V_per_m2": 15.2, "asymmetry": 0.15}, "Sn3": {"Vzz_1e21_V_per_m2": 15.5, "asymmetry": 0.13}, "Bi1": {"Vzz_1e21_V_per_m2": 58.4, "asymmetry": 0.45, "Vzz_axis": "along b", "isotope": "209Bi", "quadrupole_coupling_size_MHz": 596, "highest_NQR_line_MHz": 97.6}, "Bi2": {"Vzz_1e21_V_per_m2": 72.7, "asymmetry": 0.13, "Vzz_axis": "along c", "isotope": "209Bi", "quadrupole_coupling_size_MHz": 742, "highest_NQR_line_MHz": 123}}}, "ground_state": {"method": "r²SCAN+rVV10", "program": "dft", "energy_above_hull_meV_per_atom": 57, "magnetic_order": "none"}, "notes_on_the_results": {"notes": ["By Löwdin's projections, Bi1's p orbital along the axis of Vzz holds 0.95 electrons, and the two across it 1.15 each on average; Bi2's p orbital along the axis of Vzz holds 0.90 electrons, and the two across it 1.15 each on average. These counts move charge from anions to cations, so they compare only between sites with like neighbours, and to about 0.03 electron. In our tests such counts followed large changes of a gradient, but not always those of about 10%.", "At La, Sn1, Sn2 and Sn3, a coarser mesh of k-points may change the gradient by up to a quarter, or by 0.04 × 10²¹ V/m² where it is small."]}, "run_times": {"this_property": ["r²SCAN+rVV10 single point with electric field gradients, 2 runs (8 atoms, 800 eV cutoff): 49 s (784 k-points) and 81 s (1,716 k-points) on 16 vCPUs (AMD EPYC).", "r²SCAN+rVV10 single point (8 atoms, 384 k-points): 15 s on 16 vCPUs (AMD EPYC).", "Together these used 39 vCPU-minutes."]}}